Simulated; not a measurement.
{"material": "amorphous SiO₂/largely crystalline HfO₂ with an oxide layer of 50% Ag and 50% Sr, at 10.9×10¹⁴ cations/cm²", "family": "thinner and thicker dipole layers between amorphous silica and largely crystalline hafnia", "design": {"dopant": "Ag", "codopant": "Sr", "share": 50, "cations": 12}, "added_cations_1e14_per_cm2": {"Ag": 5.44, "Sr": 5.44}, "method": "Learned potentials made this structure. NEP89 quenched the two films, and PET-MAD relaxed them, and then, with every mass set to 25 u, melted the middle of the stack at 5000 K, held it at 3200 K for 4.5 ps, cooled it to 1400 K in 9 ps and then to 100 K, and relaxed it. r²SCAN at 500 eV (PAW, Γ point, dipole correction) then relaxed it for up to 12 steps, towards 0.12 eV/Å. Atoms tagged 0 stayed where the potentials put them, and those tagged 2 moved as one body. The undoped stacks' and crystalline oxides' values were calculated beforehand in the DFT code, with the same PAW files. A threshold shift is the vacuum step of a blank, which is the same stack with a layer of HfO₂, less this stack's. The blank's layer has as many cations as this one. What HSE06 adds to the blank is taken from a blank with eight. No cell was tested for whether bonds still join the silica to the hafnia.", "check_against_measurements": "At this dose the method failed its check. With La, Al and Y, mean shifts from the blank were 0.37 V off, where predicting no shift gives 0.29, though the three came out in the measured order. From the stack with no layer, which wasn't the check's zero, they were 0.20 V off. The measured values were interpolated or scaled from other doses, and the other elements and quantities are unchecked at this one. No measured shift was compared for Ag. Measured with Sr alone, in other stacks: the most negative of five caps of unknown dose (Kirsch et al., Applied Physics Letters, 2008), whose shifts were 0.25 to 0.6 V in size (Sivasubramani et al., VLSI Symposium 2007).", "limits": "There is no silicon channel, gate metal or fixed charge, and the layer was put at the interface by hand. The potentials have no explicit long-range electrostatics. PET-MAD's energies favour large dipoles more than r²SCAN's do, so it probably exaggerates differences between layers. The slab's free faces can set its gap. The melt's height is fixed by an assumed volume for each oxide, which the added thickness mostly repeats.", "note": "This is one small glass. Its step scatters from glass to glass by 0.6 to 1.2 V, depending on the layer, so only the mean of many is a prediction. A state's shares are as the DFT code divides it among the atoms, and another division would give other shares.", "zero_of_the_shifts": "The blank only adds HfO₂ to HfO₂, which should shift nothing, yet its vacuum step lies 0.41 ± 0.05 V from that of the stack with no layer, for an unknown cause. So the zero of these shifts is unsure by about that much, and those from the blank were mostly more negative than the measured ones.", "threshold_shift_of_all_cells_V": {"mean": -1.502, "standard_error": 0.084, "cells": 121, "mean_from_the_stack_with_no_layer": -1.075}, "r2SCAN": {"vacuum_step_hafnia_less_silica_eV": 0.983, "slab_gap_eV": 1.708, "highest_filled_state_shares": {"O": 0.52, "Si": 0.0, "Hf": 0.04, "Ag": 0.44, "Sr": 0.0}, "lowest_empty_state_shares": {"O": 0.4, "Si": 0.06, "Hf": 0.0, "Ag": 0.53, "Sr": 0.0}, "threshold_shift_V": -2.441, "largest_force_left_eV_per_angstrom": 0.061, "dopants": {"Ag": {"effective_coordination_number": 2.98, "oxygen_bond_angstrom": 2.291, "share_of_its_oxygens_on_Si": 0.65, "share_of_its_oxygens_on_Hf": 0.47}, "Sr": {"effective_coordination_number": 4.91, "oxygen_bond_angstrom": 2.52, "share_of_its_oxygens_on_Si": 0.24, "share_of_its_oxygens_on_Hf": 0.8}}, "Si_O_Si_bridges": 43, "oxygens_on_one_Si": 10, "O_O_bonds": 0}, "structure_from_the_learned_potentials": {"cell_angstrom": [10.5, 10.5, 30.0], "elements": "O O O O O O O O O Si O O Si Si O Si Si Si O O O O O O O Si O O O O O Si O O O O O O O O O O Si Si Si O Si O O O Si O O O Si Si O O Si Si Si O Si O Si Si O O Si O Si Si O Hf O O O O O O O Hf Hf O O O Hf Hf O Hf O O O Hf Hf O Hf O O O Hf O O O O O O Hf O O O O Hf O O Hf O Hf Hf O O O O Hf O Hf O O O O O Hf O Hf Hf O Hf Hf O Hf O Hf O O Ag O Sr Ag O O Ag Sr Ag O Sr Sr O O Ag O O Sr O Ag Sr", "tags": "100100010010101110101101110110001101111000110010000000101110111110110000222121121221112121122211111112121211212221111122122112111222221221222122111111111111111111111", "positions_angstrom": [[2.115, 2.339, 10.318], [7.977, 2.748, 6.908], [0.426, 9.484, 7.491], [3.291, 4.983, 14.811], [2.584, 2.646, 5.781], [4.185, 0.449, 6.242], [9.515, 9.741, 5.304], [1.617, 5.5, 9.943], [2.039, 4.202, 7.807], [7.746, 1.691, 8.104], [0.195, 9.813, 12.348], [6.371, 1.012, 7.647], [3.202, 1.772, 9.29], [0.568, 9.525, 5.864], [8.953, 3.699, 14.258], [5.097, 4.537, 9.5], [1.646, 5.755, 11.57], [9.56, 9.828, 8.278], [6.278, 10.137, 10.41], [1.297, 8.131, 5.367], [8.648, 6.119, 10.129], [4.431, 2.995, 9.265], [8.597, 4.931, 5.667], [8.712, 8.105, 11.86], [7.534, 1.979, 9.706], [2.715, 3.869, 13.808], [0.085, 3.268, 6.279], [7.407, 5.576, 15.177], [5.368, 7.252, 12.723], [8.351, 9.051, 7.523], [9.152, 0.88, 8.108], [5.559, 10.349, 6.9], [3.916, 2.856, 13.272], [0.155, 6.326, 11.898], [2.138, 6.81, 7.543], [3.881, 0.358, 9.809], [9.686, 9.46, 9.835], [6.062, 1.839, 11.868], [1.921, 4.449, 12.485], [9.245, 4.48, 8.251], [2.243, 1.184, 7.933], [7.773, 6.522, 7.618], [9.04, 6.514, 11.665], [4.518, 6.856, 11.452], [9.147, 3.828, 6.742], [1.614, 5.299, 5.484], [5.498, 2.436, 13.312], [8.038, 7.598, 5.281], [1.598, 0.23, 5.531], [6.657, 4.666, 8.878], [1.607, 3.85, 6.289], [4.051, 5.562, 8.801], [10.165, 6.702, 6.647], [6.602, 9.758, 5.76], [7.032, 0.986, 10.918], [1.216, 6.734, 6.208], [1.602, 2.987, 14.666], [4.539, 8.156, 10.374], [4.91, 9.581, 9.696], [2.69, 1.112, 6.364], [7.738, 4.661, 13.898], [2.892, 6.772, 11.8], [9.4, 9.518, 11.45], [6.355, 3.779, 13.582], [0.99, 1.739, 15.549], [8.066, 5.465, 8.798], [5.073, 5.343, 10.948], [8.346, 0.322, 11.681], [8.619, 6.443, 6.245], [5.19, 9.317, 8.132], [2.451, 5.576, 8.555], [8.099, 9.102, 5.911], [5.576, 3.973, 22.901], [4.106, 7.474, 24.289], [2.811, 2.227, 24.664], [4.462, 3.574, 19.444], [5.253, 9.223, 24.714], [6.881, 5.656, 21.012], [1.838, 2.437, 21.034], [8.106, 3.975, 22.711], [9.361, 5.694, 20.643], [6.693, 5.723, 23.192], [1.442, 2.226, 23.189], [9.788, 0.482, 19.004], [9.665, 7.598, 19.015], [1.801, 7.432, 19.064], [1.443, 9.225, 23.186], [0.375, 5.766, 19.184], [0.004, 2.223, 24.715], [2.401, 0.187, 17.39], [6.75, 7.34, 18.953], [2.812, 9.228, 24.661], [2.81, 5.729, 24.663], [4.106, 0.473, 24.291], [8.277, 3.921, 20.498], [4.351, 8.957, 20.038], [2.961, 4.204, 20.626], [6.46, 9.423, 16.567], [1.763, 4.087, 19.052], [7.151, 4.146, 18.765], [5.811, 9.069, 18.648], [2.856, 7.475, 22.704], [1.65, 9.078, 21.095], [5.251, 5.723, 24.714], [9.774, 3.843, 18.943], [8.06, 5.726, 24.668], [6.933, 2.159, 21.046], [4.931, 10.364, 15.753], [0.326, 3.976, 22.902], [6.911, 9.204, 21.017], [0.327, 7.476, 22.901], [0.004, 9.225, 24.714], [9.357, 7.475, 24.294], [4.161, 1.38, 16.924], [9.497, 2.195, 20.817], [5.649, 5.442, 19.151], [7.019, 0.169, 18.868], [0.427, 9.196, 19.469], [4.105, 3.972, 24.292], [8.106, 0.475, 22.71], [9.404, 9.244, 20.853], [8.062, 2.227, 24.669], [8.108, 7.474, 22.71], [0.517, 2.236, 19.444], [1.646, 5.778, 21.057], [6.694, 2.225, 23.194], [0.883, 9.348, 17.369], [5.677, 1.158, 14.317], [4.183, 5.927, 20.504], [2.856, 0.475, 22.705], [5.578, 0.475, 22.902], [9.359, 0.474, 24.293], [0.327, 0.475, 22.898], [1.441, 5.726, 23.188], [3.021, 7.59, 20.637], [5.253, 2.224, 24.719], [6.694, 9.224, 23.191], [8.241, 0.46, 20.577], [5.58, 7.474, 22.901], [9.356, 3.974, 24.296], [8.062, 9.227, 24.667], [8.218, 7.47, 20.552], [2.854, 3.975, 22.708], [0.003, 5.725, 24.716], [9.215, 1.778, 13.28], [3.983, 9.349, 17.469], [9.083, 4.412, 16.61], [5.953, 2.103, 18.465], [3.953, 8.941, 14.767], [1.256, 2.072, 17.177], [2.135, 9.362, 13.526], [8.903, 10.209, 16.877], [1.158, 0.964, 11.525], [2.003, 0.477, 15.345], [3.222, 3.776, 17.086], [3.955, 0.801, 20.688], [8.127, 5.599, 12.594], [4.6, 5.885, 17.511], [5.436, 9.472, 12.926], [1.91, 0.538, 19.264], [0.513, 5.748, 17.21], [2.266, 7.307, 16.705], [9.947, 1.354, 15.434], [0.198, 3.065, 9.533], [5.265, 6.555, 15.072]]}, "structure_after_r2SCAN": {"cell_angstrom": [10.5, 10.5, 30.0], "elements": "O O O O O O O O O Si O O Si Si O Si Si Si O O O O O O O Si O O O O O Si O O O O O O O O O O Si Si Si O Si O O O Si O O O Si Si O O Si Si Si O Si O Si Si O O Si O Si Si O Hf O O O O O O O Hf Hf O O O Hf Hf O Hf O O O Hf Hf O Hf O O O Hf O O O O O O Hf O O O O Hf O O Hf O Hf Hf O O O O Hf O Hf O O O O O Hf O Hf Hf O Hf Hf O Hf O Hf O O Ag O Sr Ag O O Ag Sr Ag O Sr Sr O O Ag O O Sr O Ag Sr", "tags": "100100010010101110101101110110001101111000110010000000101110111110110000222121121221112121122211111112121211212221111122122112111222221221222122111111111111111111111", "positions_angstrom": [[2.128, 2.352, 10.317], [7.977, 2.748, 6.908], [0.426, 9.484, 7.491], [3.406, 5.076, 14.684], [2.584, 2.646, 5.781], [4.185, 0.449, 6.242], [9.515, 9.741, 5.304], [1.6, 5.535, 9.923], [2.039, 4.202, 7.807], [7.746, 1.691, 8.104], [0.211, 9.849, 12.333], [6.371, 1.012, 7.647], [3.205, 1.778, 9.29], [0.568, 9.525, 5.864], [9.073, 3.781, 14.122], [5.095, 4.539, 9.508], [1.676, 5.83, 11.544], [9.56, 9.828, 8.278], [6.303, 10.189, 10.367], [1.297, 8.131, 5.367], [8.692, 6.173, 10.079], [4.429, 3.001, 9.246], [8.597, 4.931, 5.667], [8.725, 8.148, 11.852], [7.56, 2.021, 9.686], [2.809, 3.949, 13.72], [0.085, 3.268, 6.279], [7.532, 5.642, 15.089], [5.441, 7.278, 12.679], [8.351, 9.051, 7.523], [9.152, 0.88, 8.108], [5.559, 10.349, 6.9], [3.993, 2.921, 13.176], [0.183, 6.395, 11.869], [2.138, 6.81, 7.543], [3.881, 0.364, 9.805], [9.702, 9.46, 9.828], [6.089, 1.925, 11.787], [1.987, 4.506, 12.398], [9.245, 4.48, 8.251], [2.243, 1.184, 7.933], [7.773, 6.522, 7.618], [9.068, 6.567, 11.624], [4.557, 6.886, 11.44], [9.147, 3.828, 6.742], [1.614, 5.299, 5.484], [5.564, 2.488, 13.256], [8.038, 7.598, 5.281], [1.598, 0.23, 5.531], [6.657, 4.666, 8.878], [1.607, 3.85, 6.289], [4.051, 5.562, 8.801], [10.165, 6.702, 6.647], [6.602, 9.758, 5.76], [7.059, 1.029, 10.896], [1.216, 6.734, 6.208], [1.677, 3.083, 14.536], [4.586, 8.174, 10.352], [4.929, 9.604, 9.696], [2.69, 1.112, 6.364], [7.813, 4.707, 13.824], [2.923, 6.844, 11.742], [9.418, 9.558, 11.44], [6.442, 3.808, 13.552], [1.1, 1.822, 15.42], [8.066, 5.465, 8.798], [5.077, 5.354, 10.941], [8.364, 0.355, 11.655], [8.619, 6.443, 6.245], [5.19, 9.317, 8.132], [2.451, 5.576, 8.555], [8.099, 9.102, 5.911], [5.718, 4.115, 22.726], [4.248, 7.615, 24.113], [2.953, 2.368, 24.488], [4.624, 3.688, 19.33], [5.395, 9.365, 24.539], [7.026, 5.768, 20.836], [1.992, 2.582, 20.853], [8.248, 4.116, 22.536], [9.509, 5.837, 20.479], [6.835, 5.865, 23.017], [1.584, 2.368, 23.013], [9.954, 0.62, 18.846], [9.792, 7.745, 18.847], [1.935, 7.564, 18.894], [1.585, 9.367, 23.011], [0.513, 5.901, 19.039], [0.146, 2.365, 24.54], [2.552, 0.302, 17.262], [6.885, 7.44, 18.806], [2.954, 9.37, 24.486], [2.952, 5.871, 24.487], [4.248, 0.615, 24.116], [8.425, 4.045, 20.346], [4.474, 9.122, 19.931], [3.102, 4.36, 20.46], [6.629, 9.472, 16.482], [1.926, 4.236, 18.865], [7.327, 4.282, 18.576], [6.008, 9.202, 18.635], [2.998, 7.617, 22.529], [1.777, 9.21, 20.922], [5.393, 5.864, 24.539], [9.934, 3.975, 18.813], [8.203, 5.868, 24.492], [7.088, 2.306, 20.853], [5.098, 10.412, 15.72], [0.468, 4.118, 22.727], [7.025, 9.334, 20.762], [0.469, 7.617, 22.726], [0.147, 9.367, 24.539], [9.499, 7.616, 24.119], [4.312, 1.492, 16.795], [9.663, 2.327, 20.668], [5.794, 5.55, 19.012], [7.216, 0.324, 18.693], [0.563, 9.328, 19.324], [4.247, 4.114, 24.117], [8.248, 0.617, 22.534], [9.536, 9.382, 20.695], [8.205, 2.369, 24.494], [8.25, 7.616, 22.534], [0.674, 2.367, 19.293], [1.781, 5.923, 20.88], [6.836, 2.367, 23.019], [1.032, 9.474, 17.209], [5.78, 1.201, 14.219], [4.317, 6.082, 20.314], [2.998, 0.617, 22.53], [5.72, 0.617, 22.726], [9.501, 0.615, 24.117], [0.47, 0.617, 22.722], [1.584, 5.868, 23.013], [3.154, 7.736, 20.477], [5.395, 2.366, 24.543], [6.836, 9.366, 23.016], [8.41, 0.617, 20.402], [5.722, 7.616, 22.725], [9.498, 4.116, 24.12], [8.204, 9.369, 24.491], [8.37, 7.595, 20.382], [2.996, 4.117, 22.532], [0.146, 5.867, 24.541], [9.387, 1.937, 13.102], [4.134, 9.482, 17.38], [9.204, 4.49, 16.532], [6.205, 2.282, 18.176], [4.119, 9.009, 14.69], [1.367, 2.177, 17.028], [2.298, 9.527, 13.47], [9.059, 10.247, 16.742], [1.214, 0.982, 11.556], [2.144, 0.592, 15.197], [3.4, 3.858, 16.967], [4.131, 1.005, 20.526], [8.141, 5.618, 12.49], [4.736, 5.964, 17.367], [5.573, 9.499, 12.898], [2.07, 0.664, 19.112], [0.587, 5.893, 17.052], [2.352, 7.414, 16.551], [10.065, 1.414, 15.26], [0.188, 3.233, 9.771], [5.408, 6.669, 15.074]]}, "run_times": ["melt and quench of 2 cells with the learned potential PET-MAD, 64 runs (165 atoms): 2,866 to 7,043 s each on 4 vCPUs (AMD EPYC, Intel Xeon).", "r²SCAN relaxation, 124 runs (165 atoms): 115 to 1,288 s each on 16 vCPUs (AMD EPYC, Intel Xeon).", "HSE06 single point, 4 runs (165 atoms): 513 to 999 s each on 16 vCPUs (AMD EPYC, Intel Xeon)."]}